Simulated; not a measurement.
{"formula": "MgGe3Br8", "space_group": "R-3m", "property": "spin–orbit splittings at the band edges", "method": {"name": "r²SCAN with spin–orbit coupling", "program": "dft", "known_error": "In our tests on 11 semiconductors with no atom heavier than tellurium, r²SCAN's split-off energies were typically 5% under the measured ones (in Carrier and Wei, arXiv:cond-mat/0403409), while its gaps are usually too narrow, and its spin splittings have had only one test against measurement (Sakano et al., arXiv:1205.3005)."}, "notes": ["The bands, and so the gap, were made self-consistent with spin–orbit coupling, with no atom moved.", "The crystal has an inversion, which with time reversal keeps every level twofold, so no band's spins are split.", "Coordinates of k are in the reciprocal axes of the conventional cell.", "The remaining notes are on the crystal's structure and ground state.", "The gap of a halide in r²SCAN+rVV10 is typically 25 to 35% too narrow, by our tests."], "caution": "Some of these results are doubtful; see the notes after them.", "values": {"r²SCAN_gap_without_the_coupling_eV": 2.74, "r²SCAN_gap_with_the_coupling_eV": 2.72, "valence_top_at": "zone-boundary point k = (0, 0.5, 1)", "conduction_bottom_at": "zone-boundary point k = (0, 0, 1.5)", "valence_spin_splitting_meV": 0, "valence_spin_splitting_coefficient_α_eV_Å": 0, "conduction_spin_splitting_meV": 0, "conduction_spin_splitting_coefficient_α_eV_Å": 0}, "structure": {"cell": {"a": 7.933, "c": 18.962}, "sites": [["Mg", "3a", 0, 0, 0], ["Ge", "9e", 0.5, 0, 0], ["Br", "6c", 0, 0, 0.2481], ["Br", "18h", 0.1598, 0.8402, 0.082]], "relaxed_in": "r²SCAN+rVV10", "starting_structure": "a calculated one from the Alexandria database"}, "ground_state": {"method": "r²SCAN+rVV10", "program": "dft", "energy_above_hull_meV_per_atom": 16, "magnetic_order": "none"}, "notes_on_the_results": {"notes": ["Without the coupling, the valence edge at the zone-boundary point k = (0, 0.5, 1) has three levels within 206 meV. With it, the second pair of levels there lies 169 meV lower than the first, and the third 196 meV lower. The closest fit to one threefold level has a split-off energy of under 1 meV. That doesn't count as a value, since the fit misses one of the levels by 6.1 meV.", "Without the coupling, the conduction edge isn't a threefold level that lies clear of the other bands, so it gets no split-off energy."]}, "run_times": {"this_property": ["r²SCAN single point, 2 runs (12 atoms): 5 s (3×3×3 k-mesh) and 7 s (5×5×5 k-mesh) on 4 vCPUs (Intel Xeon).", "r²SCAN single point with band energies, 3 runs (12 atoms, 3×3×3 k-mesh): from 7 s (bands at 15 k-points) to 17 s (bands at 24 k-points) on 4 vCPUs (Intel Xeon), summing to 34 s.", "r²SCAN+SOC single point with band energies (12 atoms, 3×3×3 k-mesh, with a search for the band edges over many further k-points): 13 s on 16 vCPUs (Intel Xeon).", "Together these used 6.5 vCPU-minutes."]}}